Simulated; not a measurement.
{"material": "AlN with In on 16.7% of the cation sites, with the dopants in quasi-random arrangement 4, stress-free", "series": ["AlN with 8 In on cation sites, in a cell of 48 formula units, stress-free: the dopants' arrangement changes", "AlN with 8 X on cation sites, in a cell of 48 formula units, with the dopants in quasi-random arrangement 4, stress-free: the element X changes", "AlN with n In on cation sites, in a cell of 48 formula units, with the dopants in quasi-random arrangement 4, stress-free: the number n changes"], "method": "Plane-wave PAW DFT in our DFT code, with static nuclei, in a neutral periodic cell of 48 formula units, Al40In8N48. Structures were searched with the learned potential PET-MAD, which also proposed the steps, and relaxed on r²SCAN+rVV10's forces at the k-point (¼, ¼, ¼). Values in r²SCAN, PBEsol and LDA are each relaxed again in that functional, on its own lattice, and HSE06's are single points on the r²SCAN+rVV10 structures. Energies, gaps and charges are taken on four k-points that include Γ, after a search for lower electronic states, which also tries spin in the main method, and in the others if the gap is narrow. A gap is between the last filled and the first empty level there, a defect's included. The smooth cutoff is centred at 570 eV, or 510 eV in HSE06. The cell's size and c/a are free, and it keeps its hexagonal shape. The cations are in one fixed quasi-random arrangement. Coordinations are Hoppe's effective ones, with their weighted bond lengths. The dopants' and vacancies' sites aren't searched again in the reversed state, so it can differ in energy. Uniform reversal is a climbing elastic band on which the columns of atoms along c are held in step. The atoms are otherwise free. A barrier is its top over the starting state. That top wasn't tested for a second unstable direction, so a lower way may lie beside it. The polarisation is half the charge that a reversal moves along c, by Berry phases. Those phases, and the images' and the reversed state's energies, are at (¼, ¼, ¼). The steepest slope is the field along c at which the band's own path would run downhill throughout. Nothing is relaxed in a field, so it only estimates the intrinsic coercive field. Real films switch by nuclei and moving walls, at lower fields. The free path holds no atoms, and its barrier depends on the cell's size. It was searched with PET-MAD, on which its way between the saddles rests. The other methods have only the saddle that is highest in the main one.", "known_errors": ["The checks against measurements give mean differences, for r²SCAN+rVV10 unless another method is named. Our marks were set beforehand. A value's is in brackets, and changes between compositions or stresses have to be within 50% of their size, with 80% going the right way.", "The polarisation, against the remanent one of AlScN, AlBN, AlYN, AlGdN, GaScN and ZnMgO films: 7% off on 15 values (mark 10%); the changes are 37% off; 6 of 6 go the right way. This met our marks.", "The steepest slope of a uniform reversal's energy against its polarisation, in stress-free cells, against alloy films' coercive fields: 4.0 times as large on 9 values (mark 50%). This missed our marks. In clamped AlScN it's 6 times. Films switch by nuclei and moving walls.", "That slope's relative changes, against those of coercive fields: the changes are 39% off; 12 of 14 go the right way. This met our marks.", "Barriers have no measured values. Other dopants weren't checked, nor the effects of vacancies.", "VASP's r²SCAN+rVV10 differs by 1% on 6 barriers (of 228 meV per formula unit on average).", "In undoped crystals, on 24 barriers (of 409 meV per formula unit on average), the differences from the RPA are 3% for r²SCAN+rVV10, 4% for r²SCAN, 8% for PBEsol, 4% for LDA and 2% for HSE06.", "The free path is searched twice, the second time harder, and the lower sound one is kept. ", "Our DFT code warns that the Berry phases' mesh is coarse, but 2×2×4 k-points changed 7 polarisations by 0.2% at most.", "Another quasi-random arrangement of the dopants changed 12 uniform barriers by 4% on average, and 19 meV per formula unit at most."], "starting_state": {"r²SCAN+rVV10": {"a_A": 3.173, "c_A": 5.101, "c_over_a": 1.608, "mean_u": 0.3807, "least_and_most_buckling_of_a_column_A": [0.51, 0.68], "volume_per_cation_site_A3": 22.24, "by_element": {"Al": {"coordination": 4.0, "bond_A": 1.901, "bader_charge_e": 2.5}, "In": {"coordination": 4.0, "bond_A": 2.111, "bader_charge_e": 1.55}, "N": {"coordination": 3.8, "bond_A": 1.918, "bader_charge_e": -2.34}}}, "gap_eV": {"r²SCAN+rVV10": 3.36, "HSE06": 4.14}}, "uniform_reversal": {"by the layered hexagonal structure": {"motion": "Each buckled layer flattens, and buckles the other way.", "barrier_meV_per_formula_unit": {"r²SCAN+rVV10": 296.7, "r²SCAN": 306.3, "PBEsol": 265.2, "LDA": 268.5, "HSE06": 297.5}, "polarisation_uC_per_cm2": {"r²SCAN+rVV10": 130.3, "r²SCAN": 129.9, "PBEsol": 129.7, "LDA": 131.9}, "steepest_slope_as_a_field_there_and_back_MV_per_cm": {"r²SCAN+rVV10": [34.4, 34.7], "r²SCAN": [35.0, 35.3], "PBEsol": [30.9, 31.1], "LDA": [31.9, 31.8]}, "reversed_state's_energy_meV_per_formula_unit": {"r²SCAN+rVV10": -0.8, "r²SCAN": -0.8, "PBEsol": -0.6, "LDA": -0.6}, "r²SCAN+rVV10": {"anions'_mean_travel_against_the_cations_A": 1.218, "effective_charge_of_an_anion_over_that_travel_e": -2.97, "images": {"charge_switched_uC_per_cm2": [0.0, 7.8, 18.5, 33.9, 56.8, 88.4, 130.5, 172.3, 204.0, 226.6, 242.1, 252.7, 260.5], "energy_meV_per_formula_unit": [0.0, 19.3, 68.7, 139.5, 219.6, 279.5, 297.2, 280.0, 219.7, 139.8, 68.3, 18.7, -0.8], "largest_force_left_eV_per_A": 0.03}}, "top": {"r²SCAN+rVV10": {"a_A": 3.356, "c_A": 4.324, "c_over_a": 1.288, "mean_u": 0.5002, "least_and_most_buckling_of_a_column_A": [0.0, 0.0], "volume_per_cation_site_A3": 21.09, "by_element": {"Al": {"coordination": 4.4, "bond_A": 1.951, "bader_charge_e": 2.52}, "In": {"coordination": 4.7, "bond_A": 2.147, "bader_charge_e": 1.65}, "N": {"coordination": 4.3, "bond_A": 1.972, "bader_charge_e": -2.37}}}, "gap_eV": {"r²SCAN+rVV10": 2.71, "HSE06": 3.47}}}}, "lowest_free_path_found": {"search": "PET-MAD relaxed 10 paths, towards 1 reversed state. The one that was kept, by its r²SCAN+rVV10 top, began as the route by the layered hexagonal structure, taken by single columns. It has 21 high summits in PET-MAD, of which r²SCAN+rVV10 refined 1.", "barrier_meV_per_formula_unit": {"r²SCAN+rVV10": 90.5, "r²SCAN": 85.6, "PBEsol": 88.5, "LDA": 92.4, "HSE06": 84.9}, "r²SCAN+rVV10": {"barrier_eV_per_cell": 4.34, "barrier_over_the_lowest_uniform_one": 0.31, "columns_at_the_top": {"under a fifth of the way": 7, "on their way": 1, "over four fifths of the way": 16}}, "top": {"r²SCAN+rVV10": {"a_A": 3.182, "c_A": 5.189, "c_over_a": 1.631, "mean_u": 0.5432, "least_and_most_buckling_of_a_column_A": [-0.72, 0.68], "volume_per_cation_site_A3": 22.75, "by_element": {"Al": {"coordination": 3.9, "bond_A": 1.895, "bader_charge_e": 2.5}, "In": {"coordination": 4.0, "bond_A": 2.111, "bader_charge_e": 1.57}, "N": {"coordination": 3.8, "bond_A": 1.914, "bader_charge_e": -2.34}}}, "gap_eV": {"r²SCAN+rVV10": 2.84, "HSE06": 3.61}}}, "changes": {"from": "AlN with In on 16.7% of the cation sites, stress-free", "the barrier to uniform reversal by the layered hexagonal structure, in meV per formula unit": {"r²SCAN+rVV10": -15.6, "r²SCAN": -15.5, "PBEsol": -14.1, "LDA": -14.6, "HSE06": -15.1, "methods_agree_on_the_sign": "yes"}, "the barrier on the lowest free path found, in meV per formula unit": {"r²SCAN+rVV10": -3.1, "r²SCAN": -4.3, "PBEsol": -2.2, "LDA": -2.6, "HSE06": -5.4, "methods_agree_on_the_sign": "yes"}, "the polarisation that reverses by the layered hexagonal structure, in μC/cm²": {"r²SCAN+rVV10": -0.1, "r²SCAN": -0.2, "PBEsol": -0.2, "LDA": -0.2, "methods_agree_on_the_sign": "too close to tell"}}, "r²SCAN+rVV10_structure_at_the_top_by_the_layered_hexagonal_structure": {"cell_A": [[10.069, 0.0, 0.0], [0.0, 11.626, 0.0], [0.0, 0.0, 8.647]], "fractional_positions": {"Al": "0.9972 0.9990 0.9652; 0.1580 0.2512 0.9686; 0.0005 0.1641 0.2148; 0.1600 0.4192 0.2221; 0.9994 0.9973 0.4742; 0.9980 0.1641 0.7248; 0.1617 0.4188 0.7191; 0.9952 0.5018 0.9675; 0.1613 0.7500 0.9662; 0.0046 0.6666 0.2209; 0.1581 0.9146 0.2268; 0.9978 0.5046 0.4730; 0.1635 0.7500 0.4742; 0.0018 0.6655 0.7189; 0.1615 0.9144 0.7147; 0.3251 0.1699 0.2250; 0.4975 0.4210 0.2325; 0.3279 0.9972 0.4764; 0.4978 0.2547 0.4767; 0.3311 0.1672 0.7178; 0.5001 0.4210 0.7106; 0.5021 0.7453 0.9574; 0.3253 0.6670 0.2280; 0.3298 0.5041 0.4729; 0.4979 0.7433 0.4816; 0.3293 0.6692 0.7131; 0.5007 0.9129 0.7184; 0.6774 0.9954 0.9607; 0.8414 0.2536 0.9615; 0.8392 0.4177 0.2221; 0.8373 0.2555 0.4782; 0.6712 0.1699 0.7194; 0.8366 0.4182 0.7184; 0.6744 0.5003 0.9619; 0.8395 0.7488 0.9603; 0.8451 0.9130 0.2144; 0.6703 0.4972 0.4787; 0.8390 0.7469 0.4779; 0.6703 0.6646 0.7183; 0.8389 0.9134 0.7227", "In": "0.1614 0.2502 0.4715; 0.3281 0.9945 0.9680; 0.5022 0.2531 0.9684; 0.3281 0.5049 0.9704; 0.4961 0.9134 0.2198; 0.6719 0.1740 0.2198; 0.6712 0.9994 0.4719; 0.6733 0.6623 0.2201", "N": "0.0001 0.0015 0.2187; 0.1619 0.2520 0.2116; 0.9829 0.1568 0.4730; 0.1622 0.4310 0.4699; 0.0007 0.0002 0.7209; 0.1626 0.2518 0.7290; 0.9987 0.1631 0.9666; 0.1487 0.4125 0.9715; 0.9978 0.5042 0.2205; 0.1651 0.7500 0.2261; 0.0003 0.6660 0.4733; 0.1619 0.9151 0.4721; 0.9992 0.5021 0.7202; 0.1637 0.7503 0.7147; 0.0024 0.6643 0.9666; 0.1476 0.9075 0.9698; 0.3146 0.0071 0.2346; 0.4825 0.2583 0.2361; 0.3439 0.1601 0.4767; 0.4980 0.4224 0.4746; 0.3289 0.9981 0.7106; 0.4983 0.2532 0.7096; 0.3187 0.1732 0.9666; 0.5135 0.4300 0.9690; 0.3284 0.5017 0.2337; 0.4873 0.7365 0.2211; 0.3296 0.6685 0.4765; 0.4873 0.9065 0.4851; 0.3296 0.5008 0.7091; 0.5004 0.7439 0.7180; 0.3293 0.6849 0.9646; 0.5158 0.9080 0.9533; 0.6841 0.9923 0.2049; 0.8536 0.2598 0.2173; 0.6692 0.1843 0.4840; 0.8382 0.4183 0.4754; 0.6712 0.9992 0.7270; 0.8388 0.2538 0.7226; 0.6848 0.1610 0.9550; 0.8346 0.4185 0.9652; 0.6701 0.4820 0.2276; 0.8512 0.7543 0.2162; 0.6706 0.6661 0.4836; 0.8491 0.9058 0.4745; 0.6697 0.4979 0.7133; 0.8373 0.7479 0.7221; 0.6719 0.6649 0.9552; 0.8391 0.9122 0.9622"}}, "run_times": ["one route's r²SCAN+rVV10 relaxations and elastic bands in our DFT code, with starts and steps from PET-MAD (96 atoms): 573 s on 8 vCPUs (AMD EPYC).", "a search for paths with PET-MAD, and its r²SCAN+rVV10 saddles in our DFT code, 2 runs (96 atoms): 1,587 to 3,522 s each on 16 vCPUs (AMD EPYC).", "r²SCAN+rVV10 single points in our DFT code, with a search for lower electronic states and Bader charges (96 atoms): 768 s on 8 vCPUs (Intel Xeon).", "the phases, bands and saddle relaxed again in r²SCAN, in our DFT code, with steps from PET-MAD (96 atoms): 337 s on 8 vCPUs (Intel Xeon).", "r²SCAN single points in our DFT code, with a search for lower electronic states (96 atoms): 199 s on 8 vCPUs (Intel Xeon).", "the phases, bands and saddle relaxed again in PBEsol, in our DFT code, with steps from PET-MAD (96 atoms): 388 s on 8 vCPUs (Intel Xeon).", "PBEsol single points in our DFT code, with a search for lower electronic states (96 atoms): 95 s on 8 vCPUs (Intel Xeon).", "the phases, bands and saddle relaxed again in LDA, in our DFT code, with steps from PET-MAD (96 atoms): 216 s on 8 vCPUs (AMD EPYC).", "LDA single points in our DFT code, with a search for lower electronic states (96 atoms): 81 s on 8 vCPUs (Intel Xeon).", "HSE06 single points in our DFT code, with a search for lower electronic states (96 atoms): 1,032 s on 16 vCPUs (Intel Xeon).", "r²SCAN+rVV10 single points in our DFT code, with a search for lower electronic states and Berry phases (96 atoms): 171 s on 8 vCPUs (Intel Xeon).", "r²SCAN single points in our DFT code, with a search for lower electronic states and Berry phases (96 atoms): 320 s on 8 vCPUs (Intel Xeon).", "PBEsol single points in our DFT code, with a search for lower electronic states and Berry phases (96 atoms): 222 s on 8 vCPUs (Intel Xeon).", "LDA single points in our DFT code, with a search for lower electronic states and Berry phases (96 atoms): 100 s on 8 vCPUs (Intel Xeon)."]}